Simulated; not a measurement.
{"formula": "Nb12In3Sb", "space_group": "Pmmm", "property": "relaxed structure and formation energy", "method": {"name": "r²SCAN", "program": "dft", "known_error": "On alloys and other crystals with few anions or none in our tests, it missed measured formation enthalpies by 0.05 eV per atom and volumes by 1.5% on average. Its competing phases and elements may have used any of our builds. Put on one zero, their energies agreed within 0.13 meV per atom in nine of ten, but about one magnetic run in fifty ended in another state."}, "notes": ["A learned potential took the relaxation's first steps, and DFT finished it. No distortion of lower symmetry was looked for, except any that an order of spins or orbitals brings, so the crystal may be unstable against one.", "The values with spin–orbit coupling rest on a further run, with no atom moved and the spins started along c. All the others leave it out.", "The hull is built from a list of measured and predicted phases of these elements, in the same method. Most of those were relaxed by a learned potential and then loosely by DFT, which in a few left the potential's cell as it was.", "In our tests the cohesive energies of 22 transition metals missed by 0.4 eV per atom on average, and a compound carries its elements' errors in proportion.", "The states at the Fermi level are averaged over about 0.1 eV.", "A label such as Nb1 counts that element's sites, in the structure's order.", "The formation energy is relative to bcc Nb, tetragonal In and rhombohedral Sb.", "Our list of phases has no other structure of this formula, so none was compared."], "caution": "Some of these results are doubtful; see the notes after them.", "values": {"formation_energy_eV_per_atom": -0.123, "energy_above_hull_meV_per_atom": 31, "cohesive_energy_eV_per_atom": 5.56, "band_gap_eV": 0.0, "states_at_fermi_level_per_eV_per_atom": 1.45, "unenhanced_sommerfeld_coefficient_mJ_per_K2_per_mol_of_atoms": 3.41, "density_g_per_cm3": 8.8, "volume_Å3_per_atom": 18.64, "magnetic_order": "ferromagnetic", "kind_of_order_is_decided_in_this_method": false, "net_moment_μB_per_formula_unit": 1.71, "formation_energy_with_spin_orbit_eV_per_atom": -0.126, "band_gap_with_spin_orbit_eV": 0.0, "dimensions_of_bonding": 3, "is_polar": false, "nearest_neighbours_Å": {"Nb–Nb": 2.6, "Nb–In": 2.95, "Nb–Sb": 2.95}, "neighbours": {"Nb1 and Nb3": "10 Nb (2 at 2.60 to 2.69 and 8 at 3.24 to 3.26 Å) and 4 In at 2.95 to 2.98 Å", "Nb2 and Nb4": "10 Nb (2 at 2.63 to 2.69 and 8 at 3.24 to 3.25 Å), 2 Sb at 2.96 Å and 2 In at 2.96 to 2.97 Å", "Nb5": "10 Nb (2 at 2.63 to 2.67 and 8 at 3.24 to 3.26 Å), 1 Sb at 2.95 Å and 3 In (2 at 2.97 and 1 at 2.98 Å)", "In1 and In2": "12 Nb at 2.95 to 2.98 Å [icosahedron]", "Sb": "12 Nb (4 at 2.95 and 8 at 2.96 Å) [icosahedron]"}, "lowest_mixture_of_other_formulas": [{"formula": "Nb3In", "space_group": "P4/mmm", "share_of_atoms": 0.75, "formation_energy_eV_per_atom": -0.085, "structure_is_from": "Alexandria"}, {"formula": "Nb3Sb", "space_group": "Pm-3n", "share_of_atoms": 0.25, "formation_energy_eV_per_atom": -0.364, "structure_is_from": "the Materials Project"}], "energy_above_that_mixture_meV_per_atom": 31}, "structure": {"cell": {"a": 5.296, "b": 5.304, "c": 10.618}, "sites": [["Nb", "2m", 0, 0.2509, 0], ["Nb", "2n", 0, 0.2524, 0.5], ["Nb", "2s", 0.5, 0, 0.1223], ["Nb", "2s", 0.5, 0, 0.3757], ["Nb", "4x", 0.252, 0.5, 0.2515], ["In", "1f", 0.5, 0.5, 0], ["In", "2q", 0, 0, 0.2505], ["Sb", "1h", 0.5, 0.5, 0.5]], "relaxed_in": "r²SCAN", "before_relaxation": {"source": "a calculated one from the Alexandria database", "space_group": "Pmmm", "cell": {"a": 5.332, "b": 5.338, "c": 10.626}, "sites": [["Nb", "2m", 0, 0.2531, 0], ["Nb", "2n", 0, 0.252, 0.5], ["Nb", "2s", 0.5, 0, 0.1225], ["Nb", "2s", 0.5, 0, 0.3755], ["Nb", "4x", 0.2502, 0.5, 0.2512], ["In", "1f", 0.5, 0.5, 0], ["In", "2q", 0, 0, 0.2504], ["Sb", "1h", 0.5, 0.5, 0.5]]}}, "notes_on_the_results": {"notes": ["The relaxed crystal is itself among the listed phases, one from Alexandria.", "The magnetic order is undecided, since the lowest states are too close to rank with confidence. DFT often gives a metal weak moments that the real one lacks, so this one's may not be real.", "Its states at the Fermi level have no value with spin–orbit coupling, since the ground state and the further runs with it and without it don't all have the same net moment, which may or may not be the coupling's doing."]}, "run_times": {"relaxation_and_ground_state": ["The learned potential PET-MAD, first guess at the structure, which DFT may not use (16 atoms): 19 s on 4 vCPUs (AMD EPYC).", "r²SCAN single point, 2 runs (16 atoms): 16 s (144 k-points, light settings) and 43 s (36 k-points, spin-polarised) on 4 vCPUs.", "r²SCAN single point, 12 runs (16 atoms): from 11 s (294 k-points) to 2.6 min (144 k-points, spin-polarised, light settings) on 16 vCPUs, summing to 7.1 min.", "r²SCAN relaxation (16 atoms, 144 k-points, spin-polarised, 6 steps): 26 s on 16 vCPUs (AMD EPYC).", "r²SCAN single point with band energies (16 atoms, 294 k-points, bands at 162 k-points, spin-polarised): 1.8 min on 16 vCPUs (Intel Xeon).", "r²SCAN single point with density of states, 2 runs (16 atoms, 64 k-points, 512-point k-mesh for the density of states, spin-polarised): 20 to 25 s each on 16 vCPUs (AMD EPYC).", "r²SCAN+SOC single point with density of states (16 atoms, 64 k-points, 512-point k-mesh for the density of states): 95 s on 16 vCPUs (AMD EPYC).", "Together these used 3.2 vCPU-hours."]}}